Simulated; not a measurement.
{"property": "core-level binding energies and their shifts (XPS)", "molecule": "SiMe2(OMe)2", "molecule_name": "dimethoxydimethylsilane", "structure_from": "One conformer of a single free molecule, which r²SCAN+rVV10 in our DFT code relaxed from the learned potential OrbMol's. Some such vapours are largely dimers, and some of these compounds may never have been made.", "series": ["Core levels of the methoxysilanes, as free molecules, changing the number of methoxy groups"], "definition": "A binding energy is the energy that takes one electron out of that atom's core shell, with the other electrons relaxed and the nuclei held, as in the main line of an X-ray photoelectron spectrum (XPS). It counts from the vacuum level. A shift is this line less the other, so that a positive one is a higher binding energy. Its initial-state part is the change in the depth of the shell's Kohn–Sham level without a hole, and its final-state part is the rest, which is negative where the hole is better screened. Satellites, multiplets and vibrations are left out.", "method": "Plane-wave PAW DFT in VASP 6.6.1, in r²SCAN, HSE06, RPBE and PBEsol, all on that one structure, with a cutoff of 450 eV, real-space projectors, Gaussian smearing of 0.05 eV and a cube 16 Å wide, with the Coulomb kernel cut off. The PAW files are Si_GW, C, H and O. Each energy is the difference of two self-consistent total energies, with and without the hole (ΔSCF). The hole is spherical and has no spin, and the rest of the core is frozen. The runs have no spin. The electron leaves the molecule. With a hole the bands' fillings are held, with few or no empty bands, so VASP's warnings of too few bands and of their order are expected. The energy is minimised until a step gains under 3 meV, or for at most 40 steps (twice, if those still gain over 30), in PBEsol from the ground state's orbitals, and then in each other functional from the last one's. That aims at the state which grows out of the ground state, though where the hole pulls an empty level down, electrons can drift into it. Charges are Bader's, from critic2, and count the hole's own. They're only a rough guide to a shift, since a hole makes its atom's basin swell, and the border between two atoms of one element moves easily.", "scale": "The calculation gives only differences, so each functional is made to match one measured line of each element, which no shift depends on: Si 2p3/2 at 107.1 eV in SiH4 gas (our estimate from the 107.3 eV that Ozaki et al., 2016 give for Si 2p, which we take for the doublet's centre); C 1s at 290.84 eV in CH4 gas (as given by Wang and Chong, 2025); O 1s at 539.9 eV in H2O gas (as given by Ozaki et al., 2016).", "known_errors": "Our lab check was on free molecules. r²SCAN missed 90 measured shifts between two gases or two atoms of one by 0.14 eV on average, or 7% of their mean size (HSE06 by 0.16 eV, RPBE by 0.21 eV and PBEsol by 0.17 eV), and by 0.8 at most, and had the right sign in 86 of the 86 of 0.2 eV or more. That met our own marks. On the molecules by which we chose the PAW files, r²SCAN's shifts differed on average from those of all-electron PySCF, whose whole core relaxes, by 0.18 eV for Si (7%; 6 molecules; 0.11 eV in the final-state part alone), 0.05 eV for C (1%; 10 molecules; 0.03 eV in the final-state part alone) and 0.03 eV for O (2%; 8 molecules; 0.05 eV in the final-state part alone). A line also depends on its structure: bonds 0.02 Å shorter moved one molecule's Hf 4f by 0.22 eV.", "lines": [{"line": "Si 2p3/2", "atom": "Si1", "which_is": "Si bonded to 2 O and 2 C", "atoms_like_it_with_itself": 1, "bond_lengths_ang": {"O": [1.65, 1.65], "C": [1.85, 1.85]}, "binding_energy_eV": {"r²SCAN": 106.82, "HSE06": 106.85, "RPBE": 106.7, "PBEsol": 106.76}, "shifts": [{"from": "free SiH4's Si bonded to 4 H", "eV": {"r²SCAN": -0.28, "HSE06": -0.25, "RPBE": -0.4, "PBEsol": -0.34}, "initial-state_part_in_r²SCAN_eV": 0.03, "final-state_part_in_r²SCAN_eV": -0.31}], "in_r²SCAN": {"bader_charge_without_and_with_the_hole_e": [3.0, 2.62]}}, {"line": "C 1s", "atom": "C2", "which_is": "C bonded to 3 H and Si", "atoms_like_it_with_itself": 2, "bond_lengths_ang": {"H": [1.09, 1.09, 1.09], "Si": [1.85]}, "binding_energy_eV": {"r²SCAN": 289.92, "HSE06": 289.94, "RPBE": 289.89, "PBEsol": 289.98}, "shifts": [{"from": "free CH4's C bonded to 4 H", "eV": {"r²SCAN": -0.92, "HSE06": -0.9, "RPBE": -0.95, "PBEsol": -0.86}, "initial-state_part_in_r²SCAN_eV": -0.15, "final-state_part_in_r²SCAN_eV": -0.77}], "in_r²SCAN": {"bader_charge_without_and_with_the_hole_e": [-0.77, -1.37]}}, {"line": "C 1s", "atom": "C3", "which_is": "C bonded to 3 H and O", "atoms_like_it_with_itself": 2, "bond_lengths_ang": {"H": [1.09, 1.09, 1.1], "O": [1.42]}, "binding_energy_eV": {"r²SCAN": 292.16, "HSE06": 292.18, "RPBE": 292.05, "PBEsol": 292.1}, "shifts": [{"from": "free CH4's C bonded to 4 H", "eV": {"r²SCAN": 1.32, "HSE06": 1.34, "RPBE": 1.2, "PBEsol": 1.26}, "initial-state_part_in_r²SCAN_eV": 1.76, "final-state_part_in_r²SCAN_eV": -0.44}], "in_r²SCAN": {"bader_charge_without_and_with_the_hole_e": [0.49, -0.55]}}, {"line": "O 1s", "atom": "O4", "which_is": "O bonded to C and Si", "atoms_like_it_with_itself": 2, "bond_lengths_ang": {"C": [1.42], "Si": [1.65]}, "binding_energy_eV": {"r²SCAN": 537.7, "HSE06": 537.68, "RPBE": 537.6, "PBEsol": 537.8}, "shifts": [{"from": "free H2O's O bonded to 2 H", "eV": {"r²SCAN": -2.2, "HSE06": -2.22, "RPBE": -2.3, "PBEsol": -2.1}, "initial-state_part_in_r²SCAN_eV": -0.48, "final-state_part_in_r²SCAN_eV": -1.72}], "in_r²SCAN": {"bader_charge_without_and_with_the_hole_e": [-1.39, -0.78]}}], "agreement_of_the_functionals": {"shifts_whose_sign_they_agree_on": 4, "shifts_whose_sign_they_disagree_on": 0, "their_mean_span": "0.14 eV, or 12% of the shifts' mean size"}, "structure": {"about": "In Å. The atoms with lines are numbered.", "atoms": ["Si1 0.00 0.00 0.00", "C2 -1.00 1.36 -0.76", "C3 1.68 -0.01 2.09", "O4 0.81 0.72 1.24", "C 1.16 -0.84 -1.18", "H 0.61 -1.28 -2.02", "H 1.88 -0.13 -1.59", "H 1.71 -1.64 -0.69", "H -0.35 2.14 -1.16", "H -1.65 1.83 -0.02", "H -1.63 0.99 -1.57", "C -1.97 -0.97 1.53", "O -0.95 -1.21 0.58", "H -2.31 -1.93 1.93", "H -2.83 -0.47 1.08", "H -1.61 -0.35 2.36", "H 1.92 0.61 2.95", "H 2.61 -0.26 1.57", "H 1.22 -0.94 2.44"]}, "run_times": ["the ground state of a molecule in VASP, in PBEsol and then RPBE and then r²SCAN and then HSE06 (19 atoms): 171 s on 16 vCPUs (AMD EPYC).", "a core hole of a molecule in VASP, in PBEsol and then RPBE and then r²SCAN and then HSE06, 4 runs (19 atoms): 145 to 199 s each on 16 vCPUs (AMD EPYC)."]}